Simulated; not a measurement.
{"formula": "Ca2Sn3O8", "space_group": "C2/m", "property": "large polarons", "method": {"name": "r²SCAN, by Fröhlich's model and Feynman's solution of it, from the band masses, the Born charges and the vibrations at Γ", "program": "dft", "known_error": "In our tests on six simple semiconductors and halides, the electrons' coupling lay within 20% of the value that follows from measurements in five (listed by Devreese, arXiv:cond-mat/0004497) and was half of it in CuCl (whose measured phonon we took from memory), and holes, edges of d or f bands and compounds of Pb, Bi or Po weren't tested."}, "notes": ["Spin–orbit coupling is left out. Where an edge is made of the levels of Sn, other than s levels, it can change that carrier's mass severalfold, and the other values change with the mass.", "Masses are in electron masses, at the polar phonons' energy from each band edge, and α is the Fröhlich coupling. The model leaves out short-range forces, which can trap a carrier whatever its α.", "Here k is in the reciprocal vectors of the cell that is given.", "The remaining notes are on the crystal's structure and ground state.", "The gap in r²SCAN is typically 20 to 30% too narrow, by our tests."], "values": {"electron_frohlich_coupling": 1.57, "electron_polaron_binding_meV": 110, "electron_polaron_mass_m_e": 0.51, "hole_frohlich_coupling": 6.96, "hole_polaron_binding_meV": null, "hole_polaron_mass_m_e": null, "mean_longitudinal_polar_phonon_meV": 69}, "structure": {"cell": {"a": 11.362, "b": 6.349, "c": 5.335, "beta": 110.6}, "sites": [["Ca", "4i", 0.2803, 0, 0.8453], ["Sn", "2a", 0, 0, 0], ["Sn", "4h", 0, 0.2619, 0.5], ["O", "4i", 0.1013, 0, 0.4136], ["O", "4i", 0.392, 0, 0.5585], ["O", "8j", 0.1089, 0.2206, 0.8972]], "relaxed_in": "r²SCAN", "starting_structure": "a calculated one from the Materials Project"}, "ground_state": {"method": "r²SCAN", "program": "dft", "energy_above_hull_meV_per_atom": 17, "magnetic_order": "none"}, "notes_on_the_results": {"notes": ["ε∞ is 3.44 and ε₀ is 8.99, and 1/ε∞ − 1/ε₀, as a mean over directions, is 0.180. The longitudinal polar modes that screen most lie between 40 and 82 meV.", "Electrons, at Γ: the conductivity mass is 0.38, and α uses ⟨√m⟩² = 0.38. Summed over the polar modes, α is 1.57, and with a mean phonon of 69 meV the length √(ħ/2mω) is 12.1 Å. The polaron is bound by 110 meV, and its mass is 0.51.", "Holes, at a point near k = (0.05, 0.53, 0.19): the conductivity mass is 6.9, and α uses ⟨√m⟩² = 7.2. Summed over the polar modes, α is 6.96, and with a mean phonon of 68 meV the length √(ħ/2mω) is 2.8 Å. The polaron is bound by 546 meV, and its mass is 150. With the band's anisotropy, the coupling adds to the polaron's mass, to first order, as α = 8.97 would in a round band. By direction and band, the masses run from about 2.6 to 26 or more, so one mass stands for them only roughly. The polaron's binding and mass count as no value, since so strongly coupled a carrier may well trap itself and hop, which a large polaron's model doesn't describe. Many carriers would lie further from the edge than the band was followed, so the conductivity mass and the polaron's mass are rough.", "Each band within 0.12 eV of an edge is calculated out to 0.4 Å⁻¹ from it, and interpolated smoothly between the calculated directions. The conductivity mass is from the carriers' mean squared speed in those bands, by Boltzmann's weights. Their kT is set to two fifths of the phonons' energy, so that a parabolic band's current would be carried at that energy.", "For the coupling and the range of masses, a band is taken as a parabola in each direction, which understates α and the polaron's mass where it flattens further out. Where it doesn't reach the phonons' energy, the parabola is fitted where it comes nearest to that, and is rough. In the coupling, a split-off band counts by its Boltzmann factor at 300 K, or is left out if it's over 0.04 eV away and flat in some direction. A polaron's mass is the conductivity mass times the factor that Feynman's whole solution gives for the ellipsoid that best fits its band."]}, "run_times": {"this_property": ["r²SCAN DFPT Γ-point phonons, permittivity and Born charges with their ground state (13 atoms, 60 k-points, further k-points of its own for the field's response): 19 s on 16 vCPUs (AMD EPYC).", "r²SCAN single point with band energies, 2 runs (13 atoms, 60 k-points): 10 s (bands at 105 k-points) and 13 s (bands at 393 k-points) on 16 vCPUs (AMD EPYC).", "r²SCAN single point with band energies (13 atoms, 60 k-points, bands at 1 k-point): 9 s on 4 vCPUs (AMD EPYC).", "Together these used 12 vCPU-minutes."]}}